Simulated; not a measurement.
{"formula": "RbIrS2", "space_group": "R-3m", "property": "refractive index and optical absorption", "method": {"name": "r²SCAN by independent particles, moved to HSE06's gap, without excitons, local fields, phonons or spin–orbit coupling", "program": "dft", "known_error": "In our tests on 54 crystals with direct gaps over 1.2 eV, it missed the refractive index measured below the gap by 3% on average, while Abbe numbers were about a quarter too high, and absorption near the edge was often only half the measured."}, "notes": ["If p, d or f levels of Ir form a band edge, spin–orbit coupling mixes them, which can brighten a weak or forbidden transition, though not one that parity forbids.", "The onsets share the error of HSE06's gap. In our tests on nine compounds of Pd, Pt or Ir without moments, none an oxide, fluoride or chloride, HSE06 missed the measured gap by 0.3 eV on average, either way.", "Coordinates of k are in the reciprocal axes of the conventional cell.", "The remaining notes are on the crystal's structure and ground state.", "The gap in r²SCAN is typically 20 to 30% too narrow, by our tests."], "values": {"refractive_index_at_long_wavelengths": 2.72, "electronic_permittivity": 7.42, "refractive_index_at_589_nm": 2.99, "refractive_index_at_589_nm_by_polarisation": {"across c": 3.2, "along c": 2.52}, "birefringence_at_long_wavelengths": 0.511, "birefringence_at_589_nm": 0.678, "abbe_number": null, "onset_of_direct_absorption_at_1_per_μm_eV": 2.51, "onset_above_band_gap_eV": 0.23, "onset_of_direct_absorption_at_10_per_μm_eV": 2.98, "direct_absorption_at_589_nm_per_μm": 0, "efficiency_of_an_ideal_solar_cell_0.5_μm_thick_by_direct_absorption_percent": 10.9}, "structure": {"cell": {"a": 3.729, "c": 21.002}, "sites": [["Rb", "3a", 0, 0, 0], ["Ir", "3b", 0, 0, 0.5], ["S", "6c", 0, 0, 0.2193]], "relaxed_in": "r²SCAN", "starting_structure": "a calculated one from the Open Quantum Materials Database"}, "ground_state": {"method": "r²SCAN", "program": "dft", "energy_above_hull_meV_per_atom": 0, "magnetic_order": "none"}, "notes_on_the_results": {"notes": ["Every transition is moved up by 0.82 eV, which makes the least direct gap 2.48 eV, as in HSE06. The band gap in HSE06 is 2.28 eV, and without phonons nothing is absorbed between the two.", "The transition across r²SCAN's least direct gap, at a point near k = (0.23, 0, 0.83), is weak: its Kane energy 2|p|²/m is 0.27 eV, as a mean over polarisations (0.17 across c and 0.47 along c). The first transition at that point whose mean Kane energy is 1 eV or more lies 0.84 eV higher.", "The polarisations' onsets lie close together: their spread, from where one reaches 1 per μm to where all do, is 0.04 eV.", "Up to 9 eV, the mean ε₂, smoothed by 0.1 eV, has peaks of 9.4 at 4.5 eV, 7.3 at 5.8 eV, 9.2 at 7.0 eV and 7.1 at 8.3 eV.", "The mean index rises by 0.3495 from 656 to 486 nm, for an Abbe number of 5.7, which doesn't count, since the crystal absorbs at or near those wavelengths.", "Sunlight (AM1.5G) offers 9.3 mA/cm² above the band gap of 2.28 eV, of which a film 500 nm thick on a mirror, with no reflection at its front, absorbs 6.0 by direct transitions. With only the radiative loss of a perfect absorber with that gap, a film's efficiency would be 10.9%."]}, "run_times": {"this_property": ["HSE06 single point with band energies (4 atoms, 196 k-points, bands at 4 k-points): 11 s on 16 vCPUs (AMD EPYC).", "r²SCAN single point with independent-particle optics (4 atoms, 242 k-points, 121-point k-mesh for the optics, 41 bands, k·p interpolation between the k-points): 14 s on 4 vCPUs (AMD EPYC).", "r²SCAN single point with independent-particle optics (4 atoms, 242 k-points, 1 k-point for the optics, 13 empty bands): 6 s on 4 vCPUs (AMD EPYC).", "Together these used 4.3 vCPU-minutes."]}}